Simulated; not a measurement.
{"material": "monolayer antimonene on V(100)", "family": "contacts to monolayer semiconductors", "design": {"channel": "antimonene", "contact": "V", "face": "(100)"}, "system": "monolayer antimonene on V(100)", "channel": "antimonene", "contact": "V", "contact_structure": "bcc", "contact_face": "(100)", "method": "One unstrained sheet on a slab of the contact, relaxed in r²SCAN+rVV10 by our DFT code, with 0.1 eV of Gaussian smearing, from a structure that the learned potential PET-MAD had chosen and relaxed. The free sheet's HSE06 band edges, with spin–orbit shifts from r²SCAN in VASP, are placed by the electrostatic potential at the sheet's innermost atoms. The values are the cells' weighted mean.", "check_against_measurements": {"summary": "Against published spectra of 18 monolayers on clean conductors (such as those of Bruix et al.), hole barriers were 0.20 eV off (root mean square, and 0.64 at worst), and the change from one channel to another 0.13 eV off, while three monolayer transistors' electron barriers (Xing et al. and Liu et al.) were 0.16 to 0.63 eV under the calculated ones. The change from one contact to another is much less sure: in those spectra it was 0.23 eV off, no better than predicting no change (0.20), and in devices, mostly of thicker flakes that were calculated as one sheet, it was 0.34 eV off against 0.42, a gain that rests on one laboratory's series, with only 5 of 14 large calculated changes measured at half their size or more. One more measured contact gave no result, as its relaxation didn't settle. A later comparison, with one spectrum each of MoSSe, WSSe, PtTe₂, phosphorene, arsenene and PbI₂ (such as that of Sakano et al.), was worse: their hole barriers were 0.38 eV off (0.73 for phosphorene), and a change of channel 0.41 eV, against 0.73 for predicting none. Beyond those, only the dichalcogenides of Mo and W, PtSe₂, InSe and GaSe were compared. The other properties, the metallic compounds and most of the other contacts weren't.", "properties": {"electron barrier": {"bar": "missed, with an error of 0.23 eV in a change of contact in spectra, against 0.20 for predicting no change, though it met the bar in devices and, over all the spectra, for a change of channel", "least_change_taken_as_resolved": "0.45 eV"}, "hole barrier": {"bar": "missed, with an error of 0.23 eV in a change of contact in spectra, against 0.20 for predicting no change, though it met the bar in devices and, over all the spectra, for a change of channel", "least_change_taken_as_resolved": "0.45 eV"}}, "failed": {"a barrier's change between two contacts, against spectra": "an error in a change of 0.23 eV, against a bar of 0.40 and 0.20 for predicting no change, though it beat that against devices"}}, "limits": "This is an ideal, clean and static contact to an undoped sheet, unlike a metal that is evaporated straight onto one. The free sheet's edges are moved rigidly, which leaves out the contact's screening of the gap and the mixing of their states. Barriers read from transistors can be far lower. Only pure Fe, Co and Ni have spin, and no charge density wave is looked for, though a contact's free top layer can relax into one. The sheet can shift one thin slab's work function by up to about 0.3 eV.", "caution": "Some of these results are doubtful; see the notes after them.", "definitions": "The electron barrier is the sheet's conduction edge less the Fermi level, and the hole barrier the Fermi level less its valence edge. The spacing is between the two facing planes of atoms. The work of separation parts the two without letting either relax.", "free_sheet": {"structure": "buckled honeycomb", "lattice_A": [4.071, 4.071], "ionisation_energy_eV": 4.9, "electron_affinity_eV": 3.431}, "values": {"electron_barrier_eV": 1.168, "hole_barrier_eV": 0.302, "work_function_of_slab_underside_eV": 3.965, "vacuum_level_change_on_adding_sheet_eV": 0.529, "rigid_work_of_separation_J_per_m2": 3.687, "spacing_between_outer_planes_A": 1.955}, "cells": [{"contact_thickness": "6 planes", "contact_strains": [0.0055, -0.0324], "area_A2": 43.05, "weight": 0.5, "values": {"electron_barrier_eV": 0.994, "hole_barrier_eV": 0.475, "work_function_of_slab_underside_eV": 3.962, "vacuum_level_change_on_adding_sheet_eV": 0.308, "rigid_work_of_separation_J_per_m2": 3.324, "spacing_between_outer_planes_A": 2.059}, "largest_force_eV_per_A": 0.034, "structure_from_learned_potential": {"cell_A": [[4.071, 0.0, 0.0], [-2.035, 10.576, 0.0], [0.0, 0.0, 25.937]], "symbols": ["Sb", "Sb", "Sb", "Sb", "Sb", "Sb", "V", "V", "V", "V", "V", "V", "V", "V", "V", "V", "V", "V", "V", "V", "V", "V", "V", "V", "V", "V", "V", "V", "V", "V", "V", "V", "V", "V", "V", "V"], "positions_A": [[4.158, 1.203, 17.201], [6.201, 2.628, 18.675], [6.122, 3.969, 16.059], [8.143, 6.356, 16.343], [2.022, 8.712, 16.18], [6.161, 9.539, 18.937], [2.035, 1.85, 14.449], [0.001, 0.22, 14.524], [2.04, 6.37, 14.513], [0.013, 4.099, 14.373], [-0.01, 8.673, 14.441], [2.036, 0.004, 12.912], [2.033, 8.484, 13.0], [2.04, 4.222, 12.975], [0.001, 2.109, 12.925], [0.001, 6.359, 13.075], [0.0, 8.461, 11.487], [2.035, 6.346, 11.487], [2.035, 2.115, 11.487], [0.0, 0.0, 11.487], [0.0, 4.23, 11.487], [0.0, 6.346, 9.895], [2.035, 4.23, 9.895], [2.035, 0.0, 9.895], [2.035, 8.461, 9.895], [0.0, 2.115, 9.895], [0.0, 4.23, 8.378], [2.035, 2.115, 8.378], [0.0, 8.461, 8.378], [2.035, 6.346, 8.378], [0.0, 0.0, 8.378], [0.0, 2.115, 7.0], [2.035, 0.0, 7.0], [0.0, 6.346, 7.0], [2.035, 4.23, 7.0], [2.035, 8.461, 7.0]]}, "structure_after_dft": {"cell_A": [[4.071, 0.0, 0.0], [-2.035, 10.576, 0.0], [0.0, 0.0, 25.937]], "symbols": ["Sb", "Sb", "Sb", "Sb", "Sb", "Sb", "V", "V", "V", "V", "V", "V", "V", "V", "V", "V", "V", "V", "V", "V", "V", "V", "V", "V", "V", "V", "V", "V", "V", "V", "V", "V", "V", "V", "V", "V"], "positions_A": [[4.109, 1.096, 17.234], [6.142, 2.629, 18.596], [6.114, 3.971, 16.024], [8.146, 6.33, 16.299], [2.038, 8.663, 16.122], [6.136, 9.353, 18.893], [2.036, 1.879, 14.408], [0.006, 0.168, 14.468], [2.04, 6.335, 14.439], [0.006, 4.043, 14.312], [0.003, 8.643, 14.377], [2.037, 0.009, 12.903], [2.038, 8.464, 12.962], [2.039, 4.216, 12.938], [0.0, 2.088, 12.893], [0.002, 6.343, 13.023], [0.0, 8.461, 11.481], [2.035, 6.346, 11.481], [2.035, 2.115, 11.481], [0.0, 0.0, 11.481], [0.0, 4.23, 11.481], [0.0, 6.346, 9.902], [2.035, 4.23, 9.902], [2.035, 0.0, 9.902], [2.035, 8.461, 9.902], [0.0, 2.115, 9.902], [0.0, 4.23, 8.413], [2.035, 2.115, 8.413], [0.0, 8.461, 8.413], [2.035, 6.346, 8.413], [0.0, 0.0, 8.413], [0.0, 2.115, 7.081], [2.035, 0.0, 7.081], [0.0, 6.346, 7.081], [2.035, 4.23, 7.081], [2.035, 8.461, 7.081]]}}, {"contact_thickness": "7 planes", "contact_strains": [0.0055, -0.0324], "area_A2": 43.05, "weight": 0.5, "values": {"electron_barrier_eV": 1.341, "hole_barrier_eV": 0.128, "work_function_of_slab_underside_eV": 3.968, "vacuum_level_change_on_adding_sheet_eV": 0.75, "rigid_work_of_separation_J_per_m2": 4.049, "spacing_between_outer_planes_A": 1.852}, "largest_force_eV_per_A": 0.035, "structure_from_learned_potential": {"cell_A": [[4.071, 0.0, 0.0], [-2.035, 10.576, 0.0], [0.0, 0.0, 27.818]], "symbols": ["Sb", "Sb", "Sb", "Sb", "Sb", "Sb", "V", "V", "V", "V", "V", "V", "V", "V", "V", "V", "V", "V", "V", "V", "V", "V", "V", "V", "V", "V", "V", "V", "V", "V", "V", "V", "V", "V", "V", "V", "V", "V", "V", "V", "V"], "positions_A": [[3.386, 1.28, 18.202], [4.33, 1.802, 20.818], [6.066, 4.046, 17.746], [8.206, 6.455, 17.766], [2.188, 8.828, 17.813], [4.274, 10.379, 20.526], [1.917, 1.914, 15.993], [0.07, 0.142, 15.934], [2.089, 6.417, 15.949], [-0.016, 4.12, 15.955], [0.099, 8.707, 15.949], [2.062, 0.026, 14.416], [2.078, 8.481, 14.523], [2.027, 4.23, 14.564], [-0.035, 2.136, 14.444], [0.027, 6.361, 14.584], [0.0, 8.461, 12.991], [2.035, 6.346, 12.991], [2.035, 2.115, 12.991], [0.0, 0.0, 12.991], [0.0, 4.23, 12.991], [0.0, 6.346, 11.46], [2.035, 4.23, 11.46], [2.035, 0.0, 11.46], [2.035, 8.461, 11.46], [0.0, 2.115, 11.46], [0.0, 4.23, 9.902], [2.035, 2.115, 9.902], [0.0, 8.461, 9.902], [2.035, 6.346, 9.902], [0.0, 0.0, 9.902], [0.0, 2.115, 8.38], [2.035, 0.0, 8.38], [0.0, 6.346, 8.38], [2.035, 4.23, 8.38], [2.035, 8.461, 8.38], [2.035, 10.576, 7.0], [0.0, 8.461, 7.0], [0.0, 4.23, 7.0], [2.035, 2.115, 7.0], [2.035, 6.346, 7.0]]}, "structure_after_dft": {"cell_A": [[4.071, 0.0, 0.0], [-2.035, 10.576, 0.0], [0.0, 0.0, 27.818]], "symbols": ["Sb", "Sb", "Sb", "Sb", "Sb", "Sb", "V", "V", "V", "V", "V", "V", "V", "V", "V", "V", "V", "V", "V", "V", "V", "V", "V", "V", "V", "V", "V", "V", "V", "V", "V", "V", "V", "V", "V", "V", "V", "V", "V", "V", "V"], "positions_A": [[4.077, 1.742, 17.53], [4.159, 1.758, 20.449], [6.112, 4.269, 17.676], [8.15, 6.57, 18.102], [2.031, 8.903, 18.239], [4.158, 10.402, 20.648], [2.045, 1.933, 15.832], [0.012, -0.352, 15.943], [2.051, 6.654, 16.022], [0.008, 4.249, 15.911], [0.012, 8.559, 16.106], [2.039, -0.058, 14.423], [2.037, 8.423, 14.365], [2.04, 4.254, 14.525], [0.006, 2.091, 14.452], [0.006, 6.376, 14.511], [0.0, 8.461, 12.969], [2.035, 6.346, 12.969], [2.035, 2.115, 12.969], [0.0, 0.0, 12.969], [0.0, 4.23, 12.969], [0.0, 6.346, 11.457], [2.035, 4.23, 11.457], [2.035, 0.0, 11.457], [2.035, 8.461, 11.457], [0.0, 2.115, 11.457], [0.0, 4.23, 9.908], [2.035, 2.115, 9.908], [0.0, 8.461, 9.908], [2.035, 6.346, 9.908], [0.0, 0.0, 9.908], [0.0, 2.115, 8.416], [2.035, 0.0, 8.416], [0.0, 6.346, 8.416], [2.035, 4.23, 8.416], [2.035, 8.461, 8.416], [2.035, 10.576, 7.076], [0.0, 8.461, 7.076], [0.0, 4.23, 7.076], [2.035, 2.115, 7.076], [2.035, 6.346, 7.076]]}}], "notes_on_the_results": {"notes": ["in the first cell, the atoms of the sheet's lowest plane lie from 1.62 to 2.83 Å over the contact's top plane, and the barriers are means over places that differ by up to 0.57 eV", "in the second cell, the atoms of the sheet's lowest plane lie from 1.57 to 2.28 Å over the contact's top plane, and the barriers are means over places that differ by up to 0.06 eV", "a bond in the sheet has changed by over 10%, so the barriers only say where the free sheet's edges would lie"]}, "run_times": ["starting structure from the learned potential PET-MAD, 2 runs (36 to 41 atoms): 43 to 75 s each on 16 vCPUs (AMD EPYC).", "r²SCAN+rVV10 relaxation in our DFT code, 2 runs (36 to 41 atoms): 191 to 637 s each on 16 vCPUs (AMD EPYC).", "r²SCAN+rVV10 single point in our DFT code, 2 runs (36 to 41 atoms): 63 to 212 s each on 16 vCPUs (AMD EPYC).", "r²SCAN+rVV10 single points on the whole and its two parts in our DFT code, 2 runs (36 to 41 atoms): 92 to 119 s each on 16 vCPUs (AMD EPYC)."]}